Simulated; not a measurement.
{"formula": "TiPt3", "space_group": "Pm-3m", "property": "lattice thermal conductivity", "of": {"temperature_K": 300}, "method": {"name": "the phonons' Boltzmann equation with three-phonon, four-phonon and isotope scattering but none by electrons, and wave-like tunnelling between branches, on forces from r²SCAN", "program": "The DFT code, phono3py 4.13 and FourPhonon 1.3, with our own scripts for the force constants", "known_error": "In our test on six metals, against the lattice's part in published calculations that have the electrons' scattering, three came within 15% and three were about 2 to 4 times too high, and four carbides and nitrides that we checked for their high values were 4 to 9 times too high."}, "notes": ["The conductivity is a mean over directions, for the perfect lattice as it is at 0 K, whether or not that survives to this temperature.", "The force constants were fitted to the forces in 72 randomly displaced supercells, without the long-range forces of Born charges, which need a gap.", "In r²SCAN the crystal has no gap, or one of under 0.1 eV. Heat that electrons carry, which is most of a good metal's, is left out, and so is their scattering of phonons. In our test, InAs, InSb and black phosphorus, whose calculated gaps are under 0.1 eV, came within 13% of their measured conductivities. Cu, TiC and θ-TaN came within 15% of the lattice's part in published calculations that have that scattering, but W was 4 times as high. Al was about 2 to 3.5 times as high as published even without it.", "The strongest bonds set the cubic forces' share, which says little of a loosely held atom.", "The carriers' medians are weighted by the heat that each mode carries, and that of the free path needn't be the product of the other two. These medians follow whichever modes still carry the heat, so more scattering can raise them.", "Branches are counted from the lowest at each wavevector.", "The phonons' mesh has 3,375 wavevectors, and a listed mode's share of the heat is that of all its equivalent wavevectors together. The modes nearest Γ also stand for the longer waves that the mesh misses, so their shares, and those of the lowest frequencies, depend on the mesh.", "Tunnelling between branches is in the conductivity, and is left out of the shares of the heat and of the medians. Tunnelling isn't calculated again for any figure in grains, with one isotope or without four-phonon scattering.", "The grains' walls are taken to scatter every phonon.", "The heat capacity and the diffusivity too are the vibrations' alone.", "The supercells' electrons are smeared by 0.2 eV, which weakens any anomaly that comes from the Fermi surface.", "Wavevectors q are in the reciprocal axes of the conventional cell.", "The values leave out spin–orbit coupling."], "structure": {"cell": {"a": 3.921}, "sites": [["Ti", "1a", 0, 0, 0], ["Pt", "3c", 0, 0.5, 0.5]], "relaxed_in": "r²SCAN", "starting_structure": "a measured one from the Crystallography Open Database"}, "values": {"conductivity_W_per_m_K": 6.1, "isotopically_pure_conductivity_W_per_m_K": 6.1, "conductivity_in_100_nm_grains_W_per_m_K": 4.8, "lattice_thermal_diffusivity_mm2_per_s": 2.3, "isochoric_heat_capacity_MJ_per_m3_K": 2.64, "heat_carriers": {"median_free_path_nm": 9.3, "median_speed_km_per_s": 2.0, "median_lifetime_ps": 5.6, "percent_of_heat_capacity_that_carries_half_the_heat": 4.8}, "frequency_below_which_heat_is_carried_cm-1": {"50%": 82, "90%": 194}, "percent_of_heat_by_frequency_cm-1": {"0 to 25": 7, "25 to 50": 22, "50 to 75": 15, "75 to 100": 18, "100 to 125": 11, "125 to 150": 10, "150 to 175": 3, "175 to 200": 5, "200 to 225": 6, "over 225": 3}, "percent_of_heat_by_branch": {"1": 16, "2": 16, "3": 29, "4": 5, "5": 5, "6": 8, "7 to 12": 21}, "modes_that_carry_the_most_heat": [{"branch": 3, "at": "q = (1/15, 0, 0)", "equivalent_wavevectors": 6, "frequency_cm-1": 26, "speed_km_per_s": 4.4, "lifetime_ps": 92, "percent_of_heat": 6.8}, {"branch": 3, "at": "q = (1/15, 1/15, 0)", "equivalent_wavevectors": 12, "frequency_cm-1": 38, "speed_km_per_s": 4.5, "lifetime_ps": 27, "percent_of_heat": 3.6}, {"branch": 1, "at": "q = (1/15, 1/15, 0)", "equivalent_wavevectors": 12, "frequency_cm-1": 17, "speed_km_per_s": 2.1, "lifetime_ps": 56, "percent_of_heat": 1.7}, {"branch": 3, "at": "q = (1/5, 2/15, 1/15)", "equivalent_wavevectors": 48, "frequency_cm-1": 91, "speed_km_per_s": 3.3, "lifetime_ps": 7.3, "percent_of_heat": 1.5}, {"branch": 3, "at": "q = (2/15, 1/15, 0)", "equivalent_wavevectors": 24, "frequency_cm-1": 58, "speed_km_per_s": 4.1, "lifetime_ps": 8.3, "percent_of_heat": 1.5}, {"branch": 1, "at": "q = (2/15, 1/15, 0)", "equivalent_wavevectors": 24, "frequency_cm-1": 30, "speed_km_per_s": 2.5, "lifetime_ps": 22, "percent_of_heat": 1.4}, {"branch": 2, "at": "q = (1/15, 1/15, 0)", "equivalent_wavevectors": 12, "frequency_cm-1": 23, "speed_km_per_s": 2.8, "lifetime_ps": 28, "percent_of_heat": 1.4}, {"branch": 2, "at": "q = (1/15, 0, 0)", "equivalent_wavevectors": 6, "frequency_cm-1": 16, "speed_km_per_s": 2.8, "lifetime_ps": 40, "percent_of_heat": 1.2}], "heat_capacity_weighted_anharmonic_linewidth_percent_of_frequency": 1.4, "cubic_forces_at_classical_thermal_displacements_percent_of_harmonic": 17, "four_phonon_percent_of_heat_carrying_phonons_scattering": 8, "tunnelling_percent_of_conductivity": 2}, "ground_state": {"method": "r²SCAN", "program": "dft", "energy_above_hull_meV_per_atom": 0, "magnetic_order": "none"}, "notes_on_the_results": {"notes": ["The conductivity would be 10% higher without four-phonon scattering, and 2% lower in the relaxation-time approximation.", "Our own correction for the longest sound waves, which phono3py's mesh samples poorly, gives 7% of the conductivity.", "A separate calculation of its harmonic spectrum, by frozen waves, found no imaginary mode at its own wavevectors."]}, "run_times": {"this_property": ["Drawing of randomly displaced supercells: 1 s on 4 vCPUs (Intel Xeon).", "r²SCAN single point, 70 runs: from 10 s (16 atoms, 84 k-points) to 1.7 min (32 atoms, 45 k-points) on 16 vCPUs, summing to 33 min.", "r²SCAN single point, 6 runs (16 atoms): from 26 s (4×4×4 k-mesh) to 29 s (75 k-points) on 4 vCPUs (AMD EPYC), summing to 2.8 min.", "phono3py and FourPhonon, phonon Boltzmann transport with three-phonon scattering and randomly sampled four-phonon processes, after a fit of force constants to given forces (4 atoms, 3,375 three-phonon q-points): 94 s on 16 vCPUs (AMD EPYC).", "Together these used 9.4 vCPU-hours."]}}